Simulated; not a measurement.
{"formula": "Na3Mg(CO3)2Cl", "space_group": "Fd-3", "property": "phonon spectrum", "method": {"name": "harmonic phonons by finite displacements in r²SCAN", "program": "The DFT code for the forces and phonopy 4.13 for the interpolation, with our own scripts for the force constants and sums", "known_error": "In our tests of r²SCAN on insulators without moments, the highest optical frequency at Γ, without any longitudinal shift, was typically 1.3% from the measured one (91 crystals) and the entropy at 298 K 1.2% (62), with nine in ten within about 6 and 4%, but one soft polar mode was 30% too low."}, "notes": ["The force constants are from frozen waves at 2 distinct wavevectors, on a superlattice that is at least 14 Å across.", "The LO–TO splitting is from Born charges and ε∞ found by perturbation theory with r²SCAN.", "The sums over the modes are given whether or not the crystal survives to each temperature, and leave out anharmonicity and thermal expansion.", "An instability between the calculated wavevectors could be missed, as could a weak one to a uniform strain.", "The Debye temperature is that of a Debye spectrum with the same mean frequency, and can lie far from the usual one, which rests on the sound waves.", "The dispersion's lines are in the reciprocal axes of the conventional cell, and run from Γ up to the wave that doubles the primitive cell. A point with * is interpolated, which is least sure for the lowest branches, and can make a real mode imaginary. At ζ = 0 the longitudinal modes have their shift for that direction. Only the lowest and the highest modes are listed, and … stands for the rest.", "The remaining notes are on the crystal's structure and ground state.", "The gap in r²SCAN is typically 20 to 30% too narrow, by our tests."], "values": {"has_imaginary_modes": false, "highest_frequency_cm-1": 1572, "optical_frequencies_at_gamma_cm-1": [61, 61, 61, 95, 95, 95, 103, 110, 110, 118, 118, 118, 119, 119, 119, 126, 126, 135, 135, 135, 138, 144, 144, 144, 145, 145, 145, 145, 160, 160, 160, 162, 162, 162, 167, 167, 167, 168, 168, 168, 171, 171, 181, 181, 181, 192, 192, 195, 195, 195, 196, 196, 196, 208, 208, 208, 209, 209, 212, 212, 212, 214, 214, 214, 221, 221, 221, 223, 227, 228, 228, 228, 249, 249, 249, 251, 251, 251, 261, 261, 270, 270, 270, 272, 272, 272, 273, 273, 273, 297, 316, 316, 316, 343, 343, 343, 361, 361, 364, 364, 364, 373, 403, 403, 403, 701, 701, 701, 711, 711, 712, 712, 712, 712, 712, 715, 715, 715, 716, 716, 716, 871, 871, 871, 871, 871, 871, 884, 885, 1113, 1113, 1113, 1113, 1119, 1119, 1119, 1122, 1433, 1433, 1433, 1447, 1447, 1457, 1457, 1457, 1471, 1471, 1471, 1494, 1494, 1566, 1566, 1566], "frequencies_at_zone_boundary_cm-1": {"X": [60, 60, 81, 81, 86, 86, 86, 86, 96, 96, 105, 105, 107, 107, 119, 119, 127, 127, 129, 129, 137, 137, 141, 141, 142, 142, 144, 144, 146, 146, 154, 154, 158, 158, 161, 161, 161, 161, 167, 167, 171, 171, 178, 178, 184, 184, 186, 186, 191, 191, 193, 193, 196, 196, 197, 197, 202, 202, 208, 208, 209, 209, 215, 215, 216, 216, 221, 221, 226, 226, 230, 230, 234, 234, 234, 234, 240, 240, 246, 246, 248, 248, 259, 259, 264, 264, 276, 276, 278, 278, 284, 284, 298, 298, 309, 309, 347, 347, 363, 363, 371, 371, 376, 376, 393, 393, 398, 398, 705, 705, 706, 706, 706, 706, 710, 710, 712, 712, 713, 713, 717, 717, 718, 718, 871, 871, 871, 871, 873, 873, 884, 884, 1114, 1114, 1115, 1115, 1118, 1118, 1119, 1119, 1438, 1438, 1447, 1447, 1458, 1458, 1464, 1464, 1477, 1477, 1485, 1485, 1540, 1540, 1563, 1563]}, "dispersion_cm-1": {"(ζ, 0, 0)": {"ζ = 0": [0, 0, 0, 61, 61, 62, 95, 95, 95, 103, 110, 110, 118, 118, 119, 119, 119, 119, 126, 126, 135, 135, 135, 138, 144, 144, 145, 145, 145, 145, "…", 1465, 1471, 1471, 1494, 1494, 1536, 1566, 1566, 1566], "ζ = 1/2*": [42, 44, 65, 67, 67, 78, 92, 93, 96, 98, 102, 110, 110, 114, 115, 119, "…", 1493, 1535, 1557, 1565, 1565], "ζ = 1": [60, 60, 81, 81, 85, 85, 86, 86, 96, 96, 105, 105, 107, 107, 119, 119, 127, 127, 129, 129, 137, 137, 141, 141, 142, 142, 144, 144, 146, 146, "…", 1464, 1464, 1477, 1477, 1485, 1485, 1540, 1540, 1563, 1563]}, "(ζ, ζ, 0)": {"ζ = 0": [0, 0, 0, 61, 61, 62, 95, 95, 95, 103, 110, 110, 118, 118, 119, 119, 119, 119, 126, 126, 135, 135, 135, 138, 144, 144, 145, 145, 145, 145, "…", 1465, 1471, 1471, 1494, 1494, 1536, 1566, 1566, 1566], "ζ = 1/2*": [53, 57, 64, 73, 74, 82, 89, 95, 97, 103, 106, 108, 109, 113, 113, "…", 1491, 1529, 1555, 1561, 1571], "ζ = 1": [60, 60, 81, 81, 85, 85, 86, 86, 96, 96, 105, 105, 107, 107, 119, 119, 127, 127, 129, 129, 137, 137, 141, 141, 142, 142, 144, 144, 146, 146, "…", 1464, 1464, 1477, 1477, 1485, 1485, 1540, 1540, 1563, 1563]}, "(ζ, ζ, ζ)": {"ζ = 0": [0, 0, 0, 61, 61, 62, 95, 95, 95, 103, 110, 110, 118, 118, 119, 119, 119, 119, 126, 126, 135, 135, 135, 138, 144, 144, 145, 145, 145, 145, "…", 1465, 1471, 1471, 1494, 1494, 1536, 1566, 1566, 1566], "ζ = 1/4*": [34, 34, 60, 65, 65, 73, 93, 93, 96, 100, 107, 107, 115, 115, 119, 120, 121, 125, 125, 130, 130, 135, "…", 1471, 1471, 1493, 1493, 1530, 1563, 1563, 1570], "ζ = 1/2*": [54, 54, 62, 62, 72, 88, 88, 95, 98, 105, 106, 106, 108, 117, 117, 118, 128, 128, 129, 129, 130, 130, "…", 1468, 1468, 1492, 1492, 1524, 1561, 1561, 1572]}}, "density_of_states": {"bin_width_cm-1": 100, "percent_of_modes": [6, 29, 25, 9, 1, 0, 0, 10, 5, 0, 0, 5, 0, 0, 8, 3]}, "mean_frequency_cm-1": 470, "mean_frequency_by_element_cm-1": {"Na": 178, "Mg": 327, "C": 1024, "O": 513, "Cl": 124}, "debye_temperature_of_the_mean_frequency_K": 902, "widest_gap_cm-1": 311, "branch_groups": [{"branches": 96, "range_cm-1": [0, 316], "kinetic_energy_percent": {"O": 42, "Na": 37, "Cl": 12}}, {"branches": 2, "range_cm-1": [343, 348], "kinetic_energy_percent": {"Mg": 64, "O": 32}}, {"branches": 10, "range_cm-1": [361, 437], "kinetic_energy_percent": {"Mg": 73, "O": 21}}, {"branches": 16, "range_cm-1": [701, 719], "kinetic_energy_percent": {"O": 91}}, {"branches": 6, "range_cm-1": [871, 875], "kinetic_energy_percent": {"C": 78, "O": 22}}, {"branches": 2, "range_cm-1": [884, 885], "kinetic_energy_percent": {"C": 77, "O": 23}}, {"branches": 8, "range_cm-1": [1112, 1122], "kinetic_energy_percent": {"O": 100}}, {"branches": 12, "range_cm-1": [1433, 1494], "kinetic_energy_percent": {"C": 73, "O": 27}}, {"branches": 4, "range_cm-1": [1524, 1572], "kinetic_energy_percent": {"C": 71, "O": 29}}], "zero_point_energy_meV_per_atom": 87.4, "vibrational_free_energy_meV_per_atom": {"50 K": 87, "100 K": 86, "200 K": 75, "298 K": 58, "600 K": -28, "1000 K": -195}, "vibrational_entropy_J_per_K_mol_atoms": {"50 K": 1.3, "100 K": 5.4, "200 K": 13.8, "298 K": 20.2, "600 K": 33.9, "1000 K": 45.4}, "isochoric_heat_capacity_J_per_K_mol_atoms": {"50 K": 3.2, "100 K": 9.1, "200 K": 14.7, "298 K": 17.4, "600 K": 21.5, "1000 K": 23.4}, "isochoric_specific_heat_at_298_K_J_per_g_K": 0.91, "mean_on_site_force_constant_N_per_m": {"Na": 47, "Mg": 172, "C": 918, "O": 403, "Cl": 37}, "rms_displacement_along_one_axis_at_298_K_Å": {"Na": 0.122, "Mg": 0.086, "C": 0.082, "O": 0.104, "Cl": 0.144}, "rms_displacement_along_one_axis_at_0_K_Å": {"Na": 0.068, "Mg": 0.052, "C": 0.051, "O": 0.062, "Cl": 0.067}}, "structure": {"origin_choice": 2, "cell": {"a": 14}, "sites": [["Na", "48f", 0.3981, 0.125, 0.125], ["Mg", "16c", 0, 0, 0], ["C", "32e", 0.2169, 0.2169, 0.2169], ["O", "96g", 0.014, 0.1046, 0.2711], ["Cl", "16d", 0.5, 0.5, 0.5]], "relaxed_in": "r²SCAN", "starting_structure": "a measured one from the Crystallography Open Database"}, "ground_state": {"method": "r²SCAN", "program": "dft", "energy_above_hull_meV_per_atom": 0, "magnetic_order": "none"}, "notes_on_the_results": {"notes": ["The optical frequencies at Γ are without the shift of the longitudinal modes, which takes none above the highest.", "The zone's boundary is listed only where a wave doubles the cell. The softest mode there has 60% of its kinetic energy on Cl, 21% on Na and 14% on O. Cl moves furthest."]}, "run_times": {"this_property": ["r²SCAN single point (52 atoms, 16 k-points): 24 s on 4 vCPUs (AMD EPYC).", "r²SCAN single point, 36 runs: from 15 s (52 atoms, 16 k-points) to 47 s (104 atoms, 8 k-points) on 16 vCPUs (AMD EPYC), summing to 14 min.", "r²SCAN DFPT permittivity and Born charges with their ground state (52 atoms, 16 k-points, further k-points of its own for the field's response): 24 s on 16 vCPUs (AMD EPYC).", "phonopy, phonon spectrum and thermal properties from given force constants (52 atoms): 12 s on 4 vCPUs (AMD EPYC).", "phonopy, phonon density of states from given force constants (52 atoms): 6 s on 4 vCPUs (AMD EPYC).", "phonopy, phonon dispersion from given force constants (52 atoms): 3 s on 4 vCPUs (AMD EPYC).", "Together these used 3.9 vCPU-hours."]}}